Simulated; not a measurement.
{"formula": "V2B3", "space_group": "Cmcm", "property": "orbital make-up of the electronic states", "method": {"name": "r²SCAN, with Löwdin's projections of the states", "program": "our DFT code", "known_error": "In our tests on 61 crystals, our DFT code and VASP agreed within 0.05 eV on a centre and 1 point on a share nine times in ten, but another choice of orbitals often changes a share by 10 to 60% of itself, and typically moves a centre by 0.1 eV, or by 0.3 for an early metal's d and 0.7 for a metal's p."}, "notes": ["Our DFT code projects the states on free atoms' orbitals, made orthogonal by Löwdin's method, and our own script averages over energy, so counts and shares are approximate.", "A shell's centre is the mean energy of the middle 80% of its filled states, over all its element's atoms, and its marks are the means around their 10% and 90% points. Its count includes its share of the bonds, so a formally empty shell has one too.", "Energies are from the Fermi level, and states are counted down to −17 eV. A shell may have gaps between its marks, so its centre is a mean and needn't be a level. Weight in a distant band can pull a mark far out, and the centre too.", "Densities of states are of both spins, and are converged to about 5%, except beside narrow peaks and in dips. Those at the Fermi level are averaged over about 0.1 eV, so beside a steep edge they take in its tail.", "The rest of the states lies in shells that aren't named, such as most elements' outer s, or in no orbital, as between the atoms. Most metals' empty p shells aren't projected on, so their neighbours' counts and shares take in part of that weight."], "values": {"filled_shells": {"V 3d": {"electrons_per_atom": 3.9, "centre_eV": -3.01, "lower_mark_eV": -7.1, "upper_mark_eV": -0.6}, "B 2p": {"electrons_per_atom": 2.6, "centre_eV": -5.69, "lower_mark_eV": -10.5, "upper_mark_eV": -2.9}}, "states_at_the_fermi_level_per_eV_per_atom": 0.39, "mean_states_per_eV_per_atom_in_ranges_from_the_fermi_level": {"−1.5 to 0 eV": 0.27, "−0.3 to 0 eV": 0.37, "0 to 0.3 eV": 0.41, "0 to 1.5 eV": 0.59}, "shares_at_the_fermi_level_percent": {"V 3d": 91, "B 2p": 8, "the rest": 1}, "states_at_the_fermi_level_per_eV_per_atom_of_its_element": {"V 3d": 0.88, "B 2p": 0.051}}, "structure": {"cell": {"a": 3.022, "b": 18.337, "c": 2.97}, "sites": [["V", "4c", 0, 0.0706, 0.25], ["V", "4c", 0, 0.7949, 0.25], ["B", "4c", 0, 0.3823, 0.25], ["B", "4c", 0, 0.4764, 0.25], ["B", "4c", 0, 0.669, 0.25]], "relaxed_in": "r²SCAN", "starting_structure": "a measured one from the Crystallography Open Database"}, "ground_state": {"method": "r²SCAN", "program": "our DFT code", "energy_above_hull_meV_per_atom": 0, "magnetic_order": "none"}, "notes_on_the_results": {"notes": ["Within 1.5 eV of the Fermi level the density of states, per eV and atom and averaged over about 0.1 eV, is highest (0.95) at the upper end of that range. Within 1.5 eV of the Fermi level it is lowest (0.14) at −0.85 eV."]}, "run_times": {"this_property": ["Our DFT code, r²SCAN single point with density of states (10 atoms, 12×12×12 k-mesh, 22×22×22 k-mesh for the density of states): 19 s on 16 vCPUs (AMD EPYC)."]}}